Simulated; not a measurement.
{"formula": "Ni20Sn3B6", "space_group": "Fm-3m", "property": "plasma frequency and Fermi velocity", "method": {"name": "r²SCAN", "program": "The DFT code and BoltzTraP2 26.3.1", "known_error": "In our tests on 28 metals, its plasma frequencies missed the measured ones by 13% in the median and were mostly too high, most of all in the magnets Fe and FeSn, at 1.7 and 2.6 times the measured."}, "notes": ["BoltzTraP2 interpolated the bands from 1240 irreducible k-points. The sums over the Fermi surface are at 300 K, without spin–orbit coupling. The plasma frequency is Drude's, unscreened. All electrons are taken to have one mean free path λ, which isn't calculated. Correlations that make electrons heavier are left out."], "structure": {"cell": {"a": 10.579}, "sites": [["Ni", "32f", 0.3855, 0.3855, 0.3855], ["Ni", "48h", 0, 0.1707, 0.1707], ["Sn", "4a", 0, 0, 0], ["Sn", "8c", 0.25, 0.25, 0.25], ["B", "24e", 0.2754, 0, 0]], "relaxed_in": "r²SCAN", "starting_structure": "a measured one from the Crystallography Open Database"}, "values": {"plasma_frequency_eV": 2.21, "rms_fermi_velocity_1e5_m_per_s": 1.75, "resistivity_times_mean_free_path_1e-16_ohm_m2": 19.8}, "ground_state": {"method": "r²SCAN", "program": "dft", "energy_above_hull_meV_per_atom": 11, "magnetic_order": "none"}, "notes_on_the_results": {"notes": ["On their own k-mesh, these sums have 0.62 states per eV and atom at the Fermi level."]}, "run_times": {"this_property": ["r²SCAN single point with band energies, 14 runs (29 atoms, 6×6×6 k-mesh): from 12 s (bands at 20 k-points) to 84 s (bands at 413 k-points) on 16 vCPUs (AMD EPYC), summing to 12 min.", "BoltzTraP2, band interpolation and Boltzmann transport, 6 runs (29 atoms, 13 bands): from 6 s (35 irreducible k-points) to 31 s (1,240 irreducible k-points) on 4 vCPUs (Intel Xeon), summing to 80 s.", "Together these used 3.3 vCPU-hours."]}}